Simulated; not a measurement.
{"formula": "InGaS3", "space_group": "Cmc2_1", "property": "point defect", "of": {"defect": "Mg on In's site"}, "method": {"name": "r²SCAN+rVV10 supercell at one k-point, searched from several starting structures in PBEsol, corrected for its size, and set against HSE06's band edges", "program": "VASP 6.6.1, with our DFT code for the band edges and the permittivity, and pydefect 0.10.1 for the correction", "known_error": "Twenty-four acceptors' levels were 0.26 eV from measured ones on average, and mostly too deep, and localised holes were up to 0.8 eV too deep; formation energies were 0.5 eV off for Schottky and Frenkel pairs, nearly all in halides, and a like calculation of neutral oxygen vacancies was 0.8 eV off."}, "notes": ["Charges from +3 to −1 were calculated, in a supercell of 50 atoms whose images lie 9.7 Å apart. There, at one mean-value k-point, away from Γ, VASP relaxed 16 defect structures with PBEsol, and then, with r²SCAN+rVV10, the best at each charge that the defect held. A relaxation stops, often at its first step in the second functional, once it is predicted to gain under 4 meV more in the first or 8 meV in the second, and that gain is counted. One that runs out of steps may have up to 50 meV left. The size correction (after Kumagai and Oba) uses a static permittivity of 6.7 to 12.6 by axis.", "The remaining notes are on the crystal's structure and ground state.", "The gap in r²SCAN+rVV10 is typically 20 to 30% too narrow, by our tests."], "values": {"host_band_gap_eV": 2.77, "stable_charges": [3, 1, 0, -1], "further_charges_may_be_stable": true, "transition_levels": [{"charges": "+3/+1", "above_valence_band_eV": 0.05, "below_conduction_band_eV": 2.72}, {"charges": "+1/0", "above_valence_band_eV": 0.52, "below_conduction_band_eV": 2.25}, {"charges": "0/-1", "above_valence_band_eV": 0.61, "below_conduction_band_eV": 2.16, "kind": "hole localised at the defect"}], "formation_energy_with_fermi_level_at_valence_band_top_eV": {"+3": 0.53, "+1": 0.63, "0": 1.15, "-1": 1.76}, "formation_energy_with_fermi_level_in_mid_gap_eV": 0.37, "growth_for_these_energies": {"favours_the_defect": "most", "chemical_potentials_from_elements_at_0_K_eV": {"Mg": -3.49, "In": -1.95}, "in_equilibrium_with": ["elemental S", "solid MgGa₂S₄ from the Materials Project", "solid MgIn₂S₄ from the Materials Project"]}, "unpaired_electrons": {"+3": 0, "+1": 0, "0": 1, "-1": 0}, "capture_of_a_carrier": {"charge_before": 0, "captures": "electron", "zero_phonon_line_eV": 2.16, "relaxation_energy_eV": 0.51, "mean_phonon_energy_meV": 28, "huang_rhys_factor": 18.2, "classical_barrier_to_nonradiative_capture_eV": 1.34, "emission_peak_if_radiative_eV": 1.65, "emission_width_at_300_K_eV": 0.4}}, "structure": {"cell": {"a": 3.763, "b": 19.235, "c": 6.157}, "sites": [["In", "4a", 0, 0.1667, 0], ["Ga", "4a", 0, 0.3856, 0.0555], ["S", "4a", 0, 0.0646, 0.7064], ["S", "4a", 0, 0.2797, 0.2402], ["S", "4a", 0, 0.3969, 0.6948]], "relaxed_in": "r²SCAN+rVV10", "starting_structure": "a calculated one from the Materials Project"}, "ground_state": {"method": "r²SCAN+rVV10", "program": "our DFT code", "energy_above_hull_meV_per_atom": 0, "magnetic_order": "none"}, "notes_on_the_results": {"notes": ["Aligned by the mean electrostatic potential, HSE06's valence-band top lies 0.38 eV below r²SCAN+rVV10's, and its conduction-band bottom 0.14 eV above r²SCAN+rVV10's, whose gap is 2.26 eV with the supercell's settings. Unless it is said below, a deep level stays put while those edges move, so its depth changes by that edge's shift.", "The level (+3/+1) is where those two charges cross, but the charge +2 may be stable between them, since no state was found that holds its electron, but with a calculated band mass of 0.25 free-electron masses that would be bound too tightly for a hydrogen-like model. The charge of +1 may not be stable at all, since the state at a charge of +2 may lie lower. At the level (0/−1) the hole is localised on a single S (one with 2 Ga and 1 Mg neighbours). Its energy is taken from the orbital that it empties, in the distorted cell with that orbital filled, since r²SCAN would spread it out, and moves with the valence-band top from r²SCAN to HSE06.", "At a charge of −1, it has 6 S at 2.49 to 2.66 Å, where In had 6 S at 2.54 to 2.68 Å. At a charge of +1, it has 6 S at 2.48 to 2.70 Å, where In had 6 S at 2.54 to 2.68 Å, and lies 0.4 Å off the site, and 2 S atoms have moved 0.9 Å off their sites, and two S have formed a bond of 2.12 Å. At a charge of +3, it has 5 S at 2.45 to 2.65 Å, where In had 6 S at 2.54 to 2.68 Å (of which 1 S is now 3.28 Å away), and lies 0.5 Å off the site, and one S atom has moved 1.6 Å off its site, and two S have formed a bond of 2.03 Å. At a charge of 0 the defect has the localised hole. 57% of its orbital is on one S, with 14% on another S nearby. The first S's 2 bonds to Ga, of 2.28 Å, lengthen by 0.06 Å, and its bond to Mg, of 2.66 Å, lengthens by 0.15 Å.", "At a charge of 0 the defect can capture an electron from the conduction-band bottom, which frees 2.16 eV. The atoms then move, by 2.9 amu^½ Å in mass-weighted distance, and give 0.51 eV to phonons, so the emission peaks at 1.65 eV. Of that relaxation, 0.13 eV is the correction for the cell's size, mostly for the ions' polarisation beyond it. The motion and its forces are only those within the cell. By the forces that set off that motion, the phonons' mean energy is 28 meV, and so the Huang–Rhys factor is 18. That makes the band 0.28 eV wide at half its height in the cold, and 0.40 eV at 300 K. The two states' parabolas cross 1.3 eV up, which is the classical barrier to capture without light. Any error in HSE06's gap passes into these energies. Stiff modes rule the phonons' mean energy, so the Huang–Rhys factor is a lower bound. In our tests in GaN, this method's emission peaks were 0.15 to 0.9 eV too low.", "These further numbers aren't settled. A state at a charge of +2 isn't counted, since this method can't put a further, loosely held hole on the same footing as the trapped first one. If it is counted, then by r²SCAN+rVV10's own states, at +3, +2, +1, 0 and −1, without the trapped one, the metastable (+3/+2) lies 0.14 eV above the valence-band top.", "With the Fermi level less than 1.01 eV below the conduction-band bottom its energy is below zero, so it would form until it had pushed the Fermi level back.", "The level (+3/+1) lies inside r²SCAN's own valence band, and would leave the gap if it moved with that edge to HSE06's. The level (+3/+1) lies so near the valence-band top that the charge +3 may not be stable. The charge 0 is stable by only 0.04 eV, which is within this method's error, so it may not be stable at all. This Mg has no valence electron left to give once the defect's charge is −1, so at +1 and +3 the further holes are on the host's atoms. Only the nearest neighbours are listed, so longer bonds may be left out. HSE06 often makes so wide a gap too narrow, by a few tenths of an eV or, in the widest, by over 2 eV, so levels may lie further from one edge or both than is given, and one just inside the true gap may be missed. The edges' error also passes into the formation energies of charged states, and of those with a shallow or localised carrier."]}, "run_times": {"this_property": ["Our DFT code, r²SCAN single point, 2 runs (10 atoms): 9 s (40 k-points) and 22 s (200 k-points) on 4 vCPUs (AMD EPYC).", "Our DFT code, r²SCAN single point with band energies, 3 runs (10 atoms): from 12 s (40 k-points, bands at 14 k-points) to 25 s (40 k-points, bands at 63 k-points) on 4 vCPUs (AMD EPYC), summing to 50 s.", "Our DFT code, HSE06 single point with band energies (10 atoms, 48 k-points, bands at 4 k-points): 66 s on 16 vCPUs (AMD EPYC).", "Our DFT code, r²SCAN DFPT Γ-point phonons, permittivity and Born charges with their ground state (10 atoms, 60 k-points, further k-points of its own for the field's response): 38 s on 16 vCPUs (AMD EPYC).", "pydefect, finite-size charge corrections, 25 runs: 2 to 4 s each on 4 vCPUs, summing to 67 s.", "Its runs, timed or not, include those on the perfect crystal, and any on an element, but not those behind its hull of competing phases."]}}